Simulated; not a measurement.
{"formula": "Nb2Mn3Pt4", "space_group": "C2/m", "property": "relaxed structure and formation energy", "method": {"name": "r²SCAN", "program": "our DFT code", "known_error": "On magnetic metals in our tests, it missed measured formation enthalpies by 0.08 eV per atom and volumes by 2% on average. Its competing phases and elements may have used any of our builds. Put on one zero, their energies agreed within 0.13 meV per atom in nine of ten, but about one magnetic run in fifty ended in another state."}, "notes": ["A learned potential took the relaxation's first steps, and DFT finished it. No distortion of lower symmetry was looked for, except any that an order of spins or orbitals brings, so the crystal may be unstable against one.", "The values with spin–orbit coupling rest on a further run, with no atom moved and the spins started along c. All the others leave it out. In our tests on six compounds, our DFT code and VASP differed by 0.01 eV per atom on average in the coupling's effect on the formation energy.", "The hull is built from a list of measured and predicted phases of these elements, in the same method. Most of those were relaxed by a learned potential and then loosely by DFT, which in a few left the potential's cell as it was.", "In our tests the cohesive energies of 22 transition metals missed by 0.4 eV per atom on average, and a compound carries its elements' errors in proportion.", "The states at the Fermi level are averaged over about 0.1 eV.", "A label such as Mn1 counts that element's sites, in the structure's order.", "The formation energy is relative to bcc Nb, antiferromagnetic δ-Mn (lower in r²SCAN than its usual form) and fcc Pt.", "Our list of phases has no other structure of this formula, so none was compared.", "r²SCAN can give a metal moments that are too large, or that the real one lacks, and can choose the wrong order.", "r²SCAN's large moments on Mn made several metals' volumes over 5% too large in our tests."], "values": {"formation_energy_eV_per_atom": -0.593, "energy_above_hull_meV_per_atom": 94, "cohesive_energy_eV_per_atom": 5.62, "band_gap_eV": 0.0, "states_at_fermi_level_per_eV_per_atom": 0.55, "unenhanced_sommerfeld_coefficient_mJ_per_K2_per_mol_of_atoms": 1.3, "density_g_per_cm3": 13.59, "volume_Å3_per_atom": 15.35, "magnetic_order": "antiferromagnetic", "kind_of_order_is_decided_in_this_method": true, "net_moment_μB_per_formula_unit": 0.0, "formation_energy_with_spin_orbit_eV_per_atom": -0.582, "band_gap_with_spin_orbit_eV": 0.0, "states_at_fermi_level_with_spin_orbit_per_eV_per_atom": 0.55, "dimensions_of_bonding": 3, "is_polar": false, "nearest_neighbours_Å": {"Mn–Mn": 2.69, "Mn–Pt": 2.74, "Nb–Pt": 2.74}, "neighbours": {"Nb": "7 Pt at 2.74 to 2.89 Å and 5 Mn (2 at 2.78, 2 at 2.82 and 1 at 2.87 Å) [cuboctahedron]", "Mn1": "8 Pt (4 at 2.77 and 4 at 2.81 Å) and 4 Nb at 2.78 Å [cuboctahedron]", "Mn2": "3 Mn (1 at 2.69 and 2 at 2.86 Å), 6 Pt (2 at 2.74, 1 at 2.76 and 3 at 2.79 Å) and 3 Nb (2 at 2.82 and 1 at 2.87 Å) [cuboctahedron]", "Pt1": "6 Mn at 2.74 to 2.81 Å, 3 Nb (2 at 2.74 and 1 at 2.89 Å) and 3 Pt (2 at 2.83 and 1 at 2.84 Å) [cuboctahedron]", "Pt2": "4 Nb (2 at 2.77, 1 at 2.78 and 1 at 2.79 Å), 4 Mn (2 at 2.77, 1 at 2.79 and 1 at 2.81 Å) and 4 Pt (2 at 2.80 and 2 at 2.83 Å) [cuboctahedron]"}, "shortest_distances_of_other_pairs_Å": {"Nb–Nb": 3.9}, "lowest_mixture_of_other_formulas": [{"formula": "MnPt", "space_group": "P4/mmm", "share_of_atoms": 0.667, "formation_energy_eV_per_atom": -0.76, "structure_is_from": "the Materials Project"}, {"formula": "Nb3Pt", "space_group": "Pm-3n", "share_of_atoms": 0.222, "formation_energy_eV_per_atom": -0.457, "structure_is_from": "the Materials Project"}, {"formula": "NbPt", "space_group": "P4/mmm", "share_of_atoms": 0.111, "formation_energy_eV_per_atom": -0.71, "structure_is_by_analogy": true}], "energy_above_that_mixture_meV_per_atom": 94}, "structure": {"cell": {"a": 8.836, "b": 3.898, "c": 8.44, "beta": 108.07}, "sites": [["Nb", "4i", 0.333, 0, 0.781], ["Mn", "2a", 0, 0, 0], ["Mn", "4i", 0.34, 0, 0.4434], ["Pt", "4i", 0.0112, 0, 0.3359], ["Pt", "4i", 0.3344, 0, 0.1113]], "relaxed_in": "r²SCAN", "before_relaxation": {"source": "a calculated one from the Alexandria database", "space_group": "C2/m", "cell": {"a": 8.954, "b": 3.913, "c": 8.389, "beta": 109.7}, "sites": [["Nb", "4i", 0.3324, 0, 0.7812], ["Mn", "2a", 0, 0, 0], ["Mn", "4i", 0.3368, 0, 0.4423], ["Pt", "4i", 0.0117, 0, 0.3361], ["Pt", "4i", 0.3347, 0, 0.1116]]}}, "run_times": {"relaxation_and_ground_state": ["The learned potential PET-OMat, first guess at the structure, which DFT may not use (9 atoms): 9 s on 4 vCPUs (Intel Xeon).", "Our DFT code, r²SCAN single point (9 atoms, 72 k-points, spin-polarised): 23 s on 4 vCPUs (AMD EPYC).", "Our DFT code, r²SCAN single point (9 atoms, 320 k-points, spin-polarised, light settings): 19 s on 16 vCPUs (AMD EPYC).", "Our DFT code, r²SCAN relaxation, 3 runs (spin-polarised): from 30 s (18 atoms, 160 k-points, 6 steps) to 44 s (18 atoms, 150 k-points, 6 steps) on 16 vCPUs, summing to 1.8 min.", "Our DFT code, r²SCAN single point, 16 runs (spin-polarised): from 7 s (9 atoms, 320 k-points, light settings) to 52 s (18 atoms, 360 k-points) on 16 vCPUs, summing to 5.6 min.", "Our DFT code, r²SCAN single point with band energies (18 atoms, 360 k-points, bands at 239 k-points, spin-polarised): 72 s on 16 vCPUs (AMD EPYC).", "Our DFT code, r²SCAN single point with density of states (18 atoms, 80 k-points, 640-point k-mesh for the density of states, spin-polarised): 32 s on 16 vCPUs (AMD EPYC).", "Our DFT code, r²SCAN+SOC single point with density of states (18 atoms, 80 k-points, 640-point k-mesh for the density of states): 1.7 min on 16 vCPUs (AMD EPYC).", "Together these used 3.0 vCPU-hours."]}}